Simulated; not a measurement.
{"formula": "AuIn2Ga", "space_group": "R3m", "property": "orbital make-up of the electronic states", "method": {"name": "r²SCAN, with Löwdin's projections of the states", "program": "our DFT code", "known_error": "In our tests on 61 crystals, our DFT code and VASP agreed within 0.05 eV on a centre and 1 point on a share nine times in ten, but another choice of orbitals often changes a share by 10 to 60% of itself, and typically moves a centre by 0.1 eV, or by 0.3 for an early metal's d and 0.7 for a metal's p."}, "notes": ["Our DFT code projects the states on free atoms' orbitals, made orthogonal by Löwdin's method, and our own script averages over energy, so counts and shares are approximate.", "A shell's centre is the mean energy of the middle 80% of its filled states, over all its element's atoms, and its marks are the means around their 10% and 90% points. Its count includes its share of the bonds, so a formally empty shell has one too.", "Energies are from the Fermi level, and states are counted down to −12 eV, or −17 for In 5s, In 5p, Ga 4s and Ga 4p. A shell may have gaps between its marks, so its centre is a mean and needn't be a level. Weight in a distant band can pull a mark far out, and the centre too.", "Densities of states are of both spins, and are converged to about 5%, except beside narrow peaks and in dips. Those at the Fermi level are averaged over about 0.1 eV, so beside a steep edge they take in its tail.", "The rest of the states lies in shells that aren't named, such as most elements' outer s, or in no orbital, as between the atoms. Most metals' empty p shells aren't projected on, so their neighbours' counts and shares take in part of that weight.", "These states are calculated without spin–orbit coupling, which would split Au 5d and In 5p."], "values": {"filled_shells": {"Au 5d": {"electrons_per_atom": 9.6, "centre_eV": -5.13, "lower_mark_eV": -6.2, "upper_mark_eV": -3.9}, "In 5s": {"electrons_per_atom": 1.2, "centre_eV": -5.39, "lower_mark_eV": -8.9, "upper_mark_eV": -1.2}, "In 5p": {"electrons_per_atom": 1.9, "centre_eV": -3.67, "lower_mark_eV": -7.9, "upper_mark_eV": -0.6}, "Ga 4s": {"electrons_per_atom": 1.4, "centre_eV": -5.33, "lower_mark_eV": -8.8, "upper_mark_eV": -1.2}, "Ga 4p": {"electrons_per_atom": 1.8, "centre_eV": -3.51, "lower_mark_eV": -7.8, "upper_mark_eV": -0.5}}, "states_at_the_fermi_level_per_eV_per_atom": 0.34, "mean_states_per_eV_per_atom_in_ranges_from_the_fermi_level": {"−1.5 to 0 eV": 0.38, "−0.3 to 0 eV": 0.36, "0 to 0.3 eV": 0.33, "0 to 1.5 eV": 0.37}, "shares_at_the_fermi_level_percent": {"In 5p": 46, "Ga 4p": 23, "In 5s": 12, "Ga 4s": 7, "Au 5d": 5, "the rest": 8}, "states_at_the_fermi_level_per_eV_per_atom_of_its_element": {"Au 5d": 0.068, "In 5s": 0.078, "In 5p": 0.31, "Ga 4s": 0.092, "Ga 4p": 0.31}}, "structure": {"cell": {"a": 4.496, "c": 16.047}, "sites": [["Au", "3a", 0, 0, 0], ["In", "3a", 0, 0, 0.397], ["In", "3a", 0, 0, 0.59], ["Ga", "3a", 0, 0, 0.1687]], "relaxed_in": "r²SCAN", "starting_structure": "a calculated one from the Alexandria database"}, "ground_state": {"method": "r²SCAN", "program": "our DFT code", "energy_above_hull_meV_per_atom": 135, "magnetic_order": "none"}, "notes_on_the_results": {"notes": ["Within 1.5 eV of the Fermi level the density of states, per eV and atom and averaged over about 0.1 eV, is highest (0.44) at the lower end of that range. Within 1.5 eV of the Fermi level it is lowest (0.32) at +0.20 eV."]}, "run_times": {"this_property": ["Our DFT code, r²SCAN single point with density of states (4 atoms, 9×9×9 k-mesh, 17×17×17 k-mesh for the density of states): 98 s on 4 vCPUs (Intel Xeon)."]}}